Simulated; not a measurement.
{"formula": "C12H12CdCl2N4", "space_group": "P-1", "property": "band gap", "method": {"name": "HSE06, without phonons or spin–orbit coupling, but for the values that name the coupling", "program": "dft", "known_error": "In our tests on crystals of molecules or rare-gas atoms, HSE06's gap was 2 to 4.6 eV narrower than our G₀W₀'s and 3.8 narrower than one measured band gap, though 0.3 above one edge of absorption."}, "notes": ["Coordinates of k are in the reciprocal axes of the conventional cell."], "values": {"band_gap_eV": 4.51, "gap_type": "direct", "valence_top_at": "zone-boundary point k = (0.5, 0, 0)", "conduction_bottom_at": "zone-boundary point k = (0.5, 0, 0)", "least_direct_gap_eV": 4.51, "band_gap_with_spin_orbit_eV": 4.51}, "structure": {"cell": {"a": 7.78, "b": 9.858, "c": 9.965, "alpha": 92.88, "beta": 115.2, "gamma": 106.98}, "sites": [["Cd", "2i", 0.2279, 0.1644, 0.0191], ["C", "2i", 0.2081, 0.259, 0.5785], ["C", "2i", 0.2195, 0.4452, 0.7728], ["C", "2i", 0.2252, 0.3026, 0.7211], ["C", "2i", 0.2391, 0.4827, 0.926], ["C", "2i", 0.2404, 0.1284, 0.5807], ["C", "2i", 0.2574, 0.0349, 0.4693], ["C", "2i", 0.2567, 0.622, 0.1165], ["C", "2i", 0.2684, 0.4878, 0.1527], ["C", "2i", 0.2645, 0.7295, 0.2172], ["C", "2i", 0.292, 0.458, 0.2932], ["C", "2i", 0.2856, 0.6975, 0.3562], ["C", "2i", 0.3004, 0.5649, 0.3939], ["N", "2i", 0.239, 0.6144, 0.9726], ["N", "2i", 0.2563, 0.4033, 0.0313], ["N", "2i", 0.2601, 0.2023, 0.8048], ["N", "2i", 0.2679, 0.0977, 0.7168], ["H", "2i", 0.0789, 0.4571, 0.6909], ["H", "2i", 0.1168, 0.9437, 0.4027], ["H", "2i", 0.178, 0.3155, 0.486], ["H", "2i", 0.2941, 0.0967, 0.3916], ["H", "2i", 0.2323, 0.6945, 0.9124], ["H", "2i", 0.2571, 0.8331, 0.1889], ["H", "2i", 0.3007, 0.011, 0.7577], ["H", "2i", 0.3048, 0.3556, 0.3219], ["H", "2i", 0.2926, 0.7762, 0.4396], ["H", "2i", 0.3401, 0.5308, 0.7649], ["H", "2i", 0.3215, 0.5481, 0.5057], ["H", "2i", 0.3768, -0.0084, 0.5293], ["Cl", "2i", 0.0537, 0.8874, 0.8951], ["Cl", "2i", 0.4427, 0.8244, 0.7713]], "relaxed_in": "r²SCAN+rVV10", "starting_structure": "a measured one from the Crystallography Open Database"}, "ground_state": {"method": "r²SCAN+rVV10", "program": "dft", "energy_above_hull_meV_per_atom": 172, "band_gap_eV": 3.76, "magnetic_order": "none"}, "notes_on_the_results": {"notes": ["Spin–orbit coupling doesn't change the gap in r²SCAN on this structure, and so is taken not to change HSE06's.", "The remaining notes are on the crystal's structure and ground state.", "Its volume ends 6% smaller than in the measured structure from which it began. The calculation leaves out thermal and zero-point expansion."]}, "run_times": {"this_property": ["HSE06 single point with band energies (62 atoms, 12 k-points, bands at 6 k-points): 19 s on 32 vCPUs (AMD EPYC).", "r²SCAN single point, 2 runs (62 atoms): 8 s (18 k-points) and 15 s (60 k-points) on 16 vCPUs (AMD EPYC).", "r²SCAN single point with band energies, 2 runs (62 atoms, 18 k-points): 26 s (bands at 33 k-points) and 59 s (bands at 78 k-points) on 16 vCPUs (Intel Xeon).", "r²SCAN+SOC single point with band energies (62 atoms, 18 k-points, with a search for the band edges over many further k-points): 68 s on 16 vCPUs (Intel Xeon).", "Together these used 57 vCPU-minutes.", "Of these, the runs added for a study of the band edges with spin–orbit coupling (methods run: r²SCAN, r²SCAN+SOC) used 47 vCPU-minutes.", "A calculation may also rest on runs that weren't added for it."]}}